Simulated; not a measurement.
{"formula": "Sr3Th2PuN6", "space_group": "C2/m", "property": "relaxed structure and formation energy", "method": {"name": "r²SCAN", "program": "dft", "known_error": "On compounds of Pa to Cm in our tests, with or without rVV10, it missed over 50 measured formation enthalpies by 0.07 to 0.08 eV per atom and 147 volumes by 2.2% on average."}, "notes": ["A learned potential took the relaxation's first steps, and DFT finished it. No distortion of lower symmetry was looked for, except any that an order of spins or orbitals brings, so the crystal may be unstable against one.", "The values with spin–orbit coupling rest on a further run, with no atom moved and the spins started along c. All the others leave it out. With Pa to Cm we haven't tested the coupling's effect on the formation energy against measurement, and it can differ much between functionals and between programs.", "The hull is built from a list of measured and predicted phases of these elements, in the same method. Most of those were relaxed by a learned potential and then loosely by DFT, which in a few left the potential's cell as it was.", "In our tests the cohesive energies of Th to Cm missed by up to 1 eV per atom.", "The density takes Pu's mass number as 244.", "A label such as Sr1 counts that element's sites, in the structure's order.", "The formation energy is relative to fcc Sr (ferromagnetic in r²SCAN, unlike the real metal; the moments lower that metal by about 8 meV per Sr atom), fcc Th, distorted δ-Pu (not its usual form, antiferromagnetic in r²SCAN, unlike the real metal) and N₂ molecules.", "Our list of phases has no other structure of this formula, so none was compared.", "A partly filled 5f shell has several states in r²SCAN, and a calculation can end in one that is up to 0.1 eV per atom above the lowest, with another gap and another ranking of the magnetic orders.", "The moments on plutonium are the spins alone, without the orbital moment, which opposes the spin and is usually as large or larger. The real moments on plutonium, and their order, may be quite different, or they may vanish.", "Thorium and plutonium have no stable isotopes, so this crystal is radioactive.", "r²SCAN can choose the wrong magnetic order, or give one to a crystal that really has none."], "caution": "Some of these results are doubtful; see the notes after them.", "structure": {"cell": {"a": 6.37, "b": 11.036, "c": 6.416, "beta": 109.38}, "sites": [["Sr", "2a", 0, 0, 0], ["Sr", "4g", 0, 0.3361, 0], ["Th", "4h", 0, 0.1659, 0.5], ["Pu", "2d", 0, 0.5, 0.5], ["N", "4i", 0.2409, 0, 0.7113], ["N", "8j", 0.2303, 0.3383, 0.707]], "relaxed_in": "r²SCAN", "before_relaxation": {"source": "a calculated one from the Alexandria database", "space_group": "C2/m", "cell": {"a": 6.381, "b": 11.052, "c": 6.419, "beta": 109.34}, "sites": [["Sr", "2a", 0, 0, 0], ["Sr", "4g", 0, 0.3364, 0], ["Th", "4h", 0, 0.1668, 0.5], ["Pu", "2d", 0, 0.5, 0.5], ["N", "4i", 0.2464, 0, 0.7051], ["N", "8j", 0.2292, 0.3393, 0.7056]]}}, "values": {"formation_energy_eV_per_atom": -1.448, "energy_above_hull_meV_per_atom": 18, "cohesive_energy_eV_per_atom": 5.55, "band_gap_eV": 0.67, "gap_is_direct": false, "least_direct_gap_eV": 0.72, "density_g_per_cm3": 8.23, "volume_Å3_per_atom": 17.73, "magnetic_order": "ferromagnetic", "kind_of_order_is_decided_in_this_method": false, "net_moment_μB_per_formula_unit": 4.0, "formation_energy_with_spin_orbit_eV_per_atom": -1.46, "band_gap_with_spin_orbit_eV": 0.6, "dimensions_of_bonding": 3, "is_polar": false, "nearest_neighbours_Å": {"Pu–N": 2.41, "Th–N": 2.48, "Sr–N": 2.72}, "neighbours": {"Sr1": "6 N (4 at 2.74 and 2 at 2.77 Å) [SrN₆ octahedron, angles 81 to 99°]", "Sr2": "6 N (2 at 2.72, 2 at 2.74 and 2 at 2.84 Å) [SrN₆ octahedron, angles 82 to 97°]", "Th": "6 N (2 at 2.48 and 4 at 2.50 Å), 3 Th (1 at 3.66 and 2 at 3.69 Å), 3 Pu (2 at 3.67 and 1 at 3.69 Å) and 6 Sr (2 at 3.69, 2 at 3.70 and 2 at 3.72 Å) [ThN₆ octahedron, angles 81 to 97°]", "Pu": "6 N (4 at 2.41 and 2 at 2.46 Å), 6 Th (4 at 3.67 and 2 at 3.69 Å) and 6 Sr (4 at 3.68 and 2 at 3.70 Å) [PuN₆ octahedron, angles 84 to 96°]", "N1": "1 Pu at 2.46 Å, 2 Th at 2.48 Å and 3 Sr (2 at 2.72 and 1 at 2.77 Å)", "N2": "1 Pu at 2.41 Å, 2 Th at 2.50 Å and 3 Sr (2 at 2.74 and 1 at 2.84 Å)"}, "shortest_distances_of_other_pairs_Å": {"Sr–Sr": 3.62}, "lowest_mixture_of_other_formulas": [{"formula": "SrThN2", "space_group": "R-3m", "share_of_atoms": 0.667, "formation_energy_eV_per_atom": -1.535, "structure_is_by_analogy": true}, {"formula": "SrPuN2", "space_group": "R-3m", "share_of_atoms": 0.333, "formation_energy_eV_per_atom": -1.328, "structure_is_by_analogy": true}], "energy_above_that_mixture_meV_per_atom": 18}, "notes_on_the_results": {"notes": ["Through its 6 N, each Sr shares edges with 6 Sr, 4 Th and 2 Pu, and corners with 4 Th and 2 Pu. Through its 6 N, Th shares edges with 6 Sr, 3 Th and 3 Pu, and corners with 6 Sr. Through its 6 N, Pu shares edges with 6 Sr and 6 Th, and corners with 6 Sr.", "The magnetic order is undecided, since the lowest states are too close to rank with confidence.", "The gap depends on the order: in r²SCAN and on the same k-points, another state, with opposed spins and no net moment, has a gap that is 0.27 eV wider.", "The band gap is indirect, from the zone-boundary point k = (0.5, 0.5, −0.5) to a point near k = (0.49, 0, −0.26). Both edges of the gap belong to the majority spin. The least direct gap within one spin lies at the zone-boundary point k = (0.5, 0.5, −0.5). r²SCAN puts the filled 5f levels of plutonium too high and the empty ones too low, so the real gap may be much wider than r²SCAN's. Here k is in the reciprocal axes of the conventional cell.", "Spin–orbit coupling changes the gap by at most a third, and on average narrows the direct gaps by under a third of the least one, so the bands are taken not to be inverted by it."]}, "run_times": {"relaxation_and_ground_state": ["The learned potential PET-OMat, first guess at the structure, which DFT may not use (12 atoms): 9 s on 4 vCPUs (AMD EPYC).", "r²SCAN single point, 5 runs (12 atoms, spin-polarised): from 56 s (100 k-points, light settings) to 2.4 min (60 k-points) on 4 vCPUs (Intel Xeon), summing to 8.2 min.", "r²SCAN single point, 8 runs (spin-polarised): from 21 s (12 atoms, 128 k-points, light settings) to 3.7 min (24 atoms, 96 k-points) on 16 vCPUs, summing to 11 min.", "r²SCAN relaxation (12 atoms, 100 k-points, spin-polarised, 10 steps): 2.9 min on 16 vCPUs (Intel Xeon).", "r²SCAN single point with band energies, 3 runs (12 atoms, 192 k-points, spin-polarised): from 49 s (bands at 33 k-points) to 2.0 min (bands at 190 k-points) on 16 vCPUs (Intel Xeon), summing to 4.2 min.", "r²SCAN single point with band energies (12 atoms, 4×4×4 k-mesh, bands at 13 k-points, spin-polarised): 62 s on 4 vCPUs (Intel Xeon).", "r²SCAN+SOC single point with band energies, 2 runs (12 atoms, 4×4×4 k-mesh): 2.8 min (bands at 13 k-points) and 5.1 min (with a search for the band edges over many further k-points) on 16 vCPUs (Intel Xeon).", "Together these used 7.6 vCPU-hours."]}}